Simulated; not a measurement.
{"formula": "La6Y5Mg", "space_group": "Immm", "property": "relaxed structure and formation energy", "method": {"name": "r²SCAN", "program": "dft", "known_error": "On alloys and other crystals with few anions or none in our tests, it missed measured formation enthalpies by 0.05 eV per atom and volumes by 1.5% on average. Its competing phases and elements may have used any of our builds. Put on one zero, their energies agreed within 0.13 meV per atom in nine of ten, but about one magnetic run in fifty ended in another state."}, "notes": ["A learned potential took the relaxation's first steps, and DFT finished it. No distortion of lower symmetry was looked for, except any that an order of spins or orbitals brings, so the crystal may be unstable against one.", "The hull is built from a list of measured and predicted phases of these elements, in the same method. Most of those were relaxed by a learned potential and then loosely by DFT, which in a few left the potential's cell as it was.", "In our tests the cohesive energies of 22 transition metals missed by 0.4 eV per atom on average, and a compound carries its elements' errors in proportion.", "The states at the Fermi level are averaged over about 0.1 eV.", "A label such as La1 counts that element's sites, in the structure's order.", "The formation energy is relative to double hcp La, hcp Y (ferromagnetic in r²SCAN, unlike the real metal; the moments lower that metal by about 40 meV per Y atom) and hcp Mg.", "Our list of phases has no other structure of this formula, so none was compared."], "caution": "Some of these results are doubtful; see the notes after them.", "values": {"formation_energy_eV_per_atom": 0.024, "energy_above_hull_meV_per_atom": 51, "cohesive_energy_eV_per_atom": 3.8, "band_gap_eV": 0.0, "states_at_fermi_level_per_eV_per_atom": 1.05, "unenhanced_sommerfeld_coefficient_mJ_per_K2_per_mol_of_atoms": 2.48, "density_g_per_cm3": 5.14, "volume_Å3_per_atom": 35.05, "magnetic_order": "antiferromagnetic", "kind_of_order_is_decided_in_this_method": true, "net_moment_μB_per_formula_unit": 0.0, "dimensions_of_bonding": 3, "is_polar": false, "nearest_neighbours_Å": {"La–Mg": 3.55, "La–Y": 3.57}, "neighbours": {"La1": "2 Mg at 3.57 Å, 6 Y (2 at 3.63, 2 at 3.66 and 2 at 3.67 Å) and 4 La at 3.77 Å [cuboctahedron]", "La2": "1 Mg at 3.55 Å, 7 Y at 3.57 to 3.67 Å and 4 La (2 at 3.77 and 2 at 3.85 Å) [cuboctahedron]", "Y1": "8 La (4 at 3.65 and 4 at 3.66 Å) and 4 Y at 3.76 Å [cuboctahedron]", "Y2": "8 La (2 at 3.63, 2 at 3.65 and 4 at 3.67 Å) and 4 Y (2 at 3.75 and 2 at 3.76 Å) [cuboctahedron]", "Y3": "8 La (4 at 3.57, 2 at 3.61 and 2 at 3.67 Å), 2 Y at 3.75 Å and 2 Mg at 3.88 Å [cuboctahedron]", "Mg": "8 La (4 at 3.55 and 4 at 3.57 Å) and 4 Y at 3.88 Å [cuboctahedron]"}, "energy_above_that_mixture_meV_per_atom": 51}, "structure": {"cell": {"a": 5.358, "b": 9.72, "c": 16.151}, "sites": [["La", "4g", 0, 0.2569, 0], ["La", "8l", 0, 0.2425, 0.3354], ["Y", "2b", 0, 0.5, 0.5], ["Y", "4i", 0, 0, 0.1632], ["Y", "4j", 0.5, 0, 0.3259], ["Mg", "2c", 0.5, 0.5, 0]], "relaxed_in": "r²SCAN", "before_relaxation": {"source": "a calculated one from the Alexandria database", "space_group": "Immm", "cell": {"a": 5.238, "b": 9.965, "c": 15.752}, "sites": [["La", "4g", 0, 0.2542, 0], ["La", "8l", 0, 0.2469, 0.3326], ["Y", "2b", 0, 0.5, 0.5], ["Y", "4i", 0, 0, 0.1648], ["Y", "4j", 0.5, 0, 0.3301], ["Mg", "2c", 0.5, 0.5, 0]]}}, "notes_on_the_results": {"notes": ["Only some starts reach its moments, and DFT often gives such a metal moments that the real one lacks, so this one's may not be real."]}, "run_times": {"relaxation_and_ground_state": ["The learned potential PET-MAD, first guess at the structure, which DFT may not use (12 atoms): 9 s on 4 vCPUs (AMD EPYC).", "r²SCAN single point, 2 runs (12 atoms): 20 s (96 k-points, light settings) and 44 s (24 k-points, spin-polarised) on 4 vCPUs (AMD EPYC).", "r²SCAN single point, 22 runs: from 15 s (12 atoms, 288 k-points) to 2.1 min (24 atoms, 48 k-points, spin-polarised, light settings) on 16 vCPUs, summing to 17 min.", "r²SCAN relaxation, 5 runs (12 atoms): from 23 s (96 k-points, 7 steps) to 2.6 min (225 k-points, spin-polarised, 5 steps) on 16 vCPUs (AMD EPYC), summing to 6.1 min.", "r²SCAN single point with band energies (12 atoms, 225 k-points, bands at 108 k-points, spin-polarised): 2.1 min on 16 vCPUs (AMD EPYC).", "Together these used 6.7 vCPU-hours."]}}